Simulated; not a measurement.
{"material": "amorphous SiO₂/largely crystalline HfO₂ with an oxide layer of 75% Ta and 25% Li", "family": "dipole layers between amorphous silica and largely crystalline hafnia", "design": {"dopant": "Li", "codopant": "Ta", "share": 75}, "added_cations_1e14_per_cm2": {"Li": 1.81, "Ta": 5.44}, "method": "Learned potentials made this structure. NEP89 quenched the two films, and PET-MAD relaxed them, and then, with every mass set to 25 u, melted the middle of the stack at 5000 K, held it at 3200 K for 4.5 ps, cooled it to 1400 K in 9 ps and then to 100 K, and relaxed it. r²SCAN at 500 eV (PAW, Γ point, dipole correction) then relaxed it for up to 12 steps, towards 0.12 eV/Å. Atoms tagged 0 stayed where the potentials put them, and those tagged 2 moved as one body. The undoped stacks' and crystalline oxides' values were calculated beforehand in the DFT code, with the same PAW files. A threshold shift is the vacuum step of a blank, which is the same stack with a layer of HfO₂, less this stack's.", "check_against_measurements": "This method missed its check: for six elements, differences between mean shifts were 0.32 V off, where 0.25 was allowed and predicting no change gives 0.44. That supports a large change's direction, and not its size. The other quantities are unchecked. No measured shift was compared for Li.", "limits": "There is no silicon channel, gate metal or fixed charge, and the layer was put at the interface by hand. The potentials have no explicit long-range electrostatics. PET-MAD's energies favour large dipoles more than r²SCAN's do, so it probably exaggerates differences between layers. The slab's free faces can set its gap. The melt's height is fixed by an assumed volume for each oxide, which the added thickness mostly repeats.", "note": "This is one small glass. Its step scatters from glass to glass by 0.6 to 1.2 V, depending on the layer, so only the mean of many is a prediction. A state's shares are as the DFT code divides it among the atoms, and another division would give other shares.", "zero_of_the_shifts": "The blank only adds HfO₂ to HfO₂, which should shift nothing, yet its vacuum step lies 0.26 ± 0.05 V from that of the stack with no layer, for an unknown cause. So the zero of these shifts is unsure by about that much, and those from the blank were mostly more negative than the measured ones.", "threshold_shift_of_all_cells_V": {"mean": -0.517, "standard_error": 0.08, "cells": 126, "mean_from_the_stack_with_no_layer": -0.257}, "r2SCAN": {"vacuum_step_hafnia_less_silica_eV": -0.72, "slab_gap_eV": 4.187, "highest_filled_state_shares": {"O": 0.95, "Si": 0.0, "Hf": 0.05, "Li": 0.0, "Ta": 0.0}, "lowest_empty_state_shares": {"O": 0.36, "Si": 0.01, "Hf": 0.05, "Li": 0.0, "Ta": 0.57}, "threshold_shift_V": -1.283, "largest_force_left_eV_per_angstrom": 0.099, "dopants": {"Li": {"effective_coordination_number": 3.73, "oxygen_bond_angstrom": 2.067, "share_of_its_oxygens_on_Si": 0.62, "share_of_its_oxygens_on_Hf": 0.5}, "Ta": {"effective_coordination_number": 4.84, "oxygen_bond_angstrom": 1.913, "share_of_its_oxygens_on_Si": 0.36, "share_of_its_oxygens_on_Hf": 0.44}}, "Si_O_Si_bridges": 41, "oxygens_on_one_Si": 14, "O_O_bonds": 0}, "structure_from_the_learned_potentials": {"cell_angstrom": [10.5, 10.5, 30.0], "elements": "O O Si O Si Si Si O O O O Si O O O O O O O Si O Si O Si O Si Si O O Si O Si O O O O O Si O O Si O Si Si O O Si O O O O Si Si O O O Si O Si O O O O O O O O Si O Si Si O Hf O O Hf O Hf O O Hf O Hf O O O O O Hf Hf O O Hf O O O O Hf O O Hf O O O O O O O Hf Hf O O O O Hf O Hf O Hf Hf O O Hf Hf Hf O O Hf O O Hf O Hf O O O O Hf O Hf O O O O O O Li O Li O Ta Ta Ta O Ta O O O Ta O O O Ta O O O O O", "tags": "011100011011011010010101011011011011110001000101111110110001100010011101221111111222212112211211212112111122122121222221122211212222211122112121111111111111111111111111", "positions_angstrom": [[1.367, 3.552, 9.364], [1.043, 5.423, 11.32], [6.878, 4.889, 9.86], [0.633, 1.413, 13.704], [2.68, 0.043, 7.569], [1.785, 3.06, 7.868], [7.221, 2.867, 6.253], [0.288, 6.87, 13.597], [6.867, 9.369, 12.043], [1.906, 1.447, 7.801], [7.11, 1.219, 11.289], [3.663, 5.474, 14.617], [5.672, 4.278, 8.956], [1.184, 8.968, 12.098], [4.28, 5.686, 13.075], [3.459, 10.0, 8.915], [7.466, 2.799, 18.914], [0.466, 3.497, 6.943], [2.461, 7.602, 8.895], [0.816, 4.633, 15.567], [6.526, 1.433, 5.852], [10.38, 6.199, 12.186], [8.234, 2.994, 7.605], [7.632, 10.229, 10.86], [9.153, 5.465, 6.875], [4.82, 4.792, 11.794], [4.743, 0.322, 20.057], [6.089, 9.77, 7.086], [9.203, 10.032, 11.257], [3.841, 0.112, 14.537], [8.081, 5.749, 9.194], [10.394, 8.927, 11.11], [4.666, 4.449, 15.308], [5.876, 3.805, 6.466], [3.553, 9.403, 13.415], [9.812, 7.422, 11.241], [5.966, 5.667, 11.002], [1.916, 4.132, 10.841], [10.291, 7.312, 8.188], [7.688, 7.738, 7.663], [4.943, 3.433, 7.776], [9.466, 2.064, 16.162], [8.811, 6.591, 7.996], [9.366, 3.856, 6.723], [3.839, 0.305, 6.421], [3.646, 8.606, 11.052], [5.399, 0.698, 6.818], [1.805, 3.03, 12.037], [8.175, 2.838, 13.02], [5.608, 3.376, 12.166], [3.51, 4.52, 10.841], [8.852, 4.169, 13.734], [7.115, 2.78, 11.792], [5.242, 8.067, 8.876], [7.647, 3.653, 10.554], [10.266, 3.886, 14.518], [3.756, 8.474, 9.447], [8.5, 3.417, 5.333], [6.584, 8.789, 8.253], [3.501, 9.864, 15.894], [9.188, 5.155, 12.476], [1.533, 9.385, 7.272], [3.312, 3.668, 7.566], [7.314, 9.8, 9.302], [2.496, 0.594, 11.749], [0.505, 9.265, 9.665], [5.182, 1.82, 8.008], [2.7, 9.509, 12.027], [5.328, 4.287, 17.709], [2.005, 1.681, 12.875], [1.046, 8.33, 8.451], [6.601, 2.575, 16.025], [8.366, 9.514, 23.132], [4.868, 0.449, 24.659], [10.39, 5.864, 16.02], [1.134, 10.497, 18.861], [1.395, 9.179, 20.955], [4.723, 5.257, 19.301], [8.345, 9.079, 21.063], [2.592, 8.998, 18.618], [10.052, 2.436, 20.56], [10.114, 5.382, 22.851], [1.362, 4.262, 23.136], [3.116, 0.126, 22.848], [3.114, 5.373, 22.841], [0.931, 0.381, 16.824], [10.116, 0.131, 22.84], [8.105, 4.36, 17.237], [1.255, 4.984, 18.989], [6.616, 6.849, 24.233], [1.364, 0.448, 24.661], [4.787, 6.887, 20.625], [7.03, 8.412, 16.898], [1.362, 2.89, 24.61], [4.956, 3.97, 20.898], [10.105, 6.258, 18.89], [4.861, 2.891, 24.614], [8.516, 4.983, 19.211], [3.114, 2.847, 22.654], [4.616, 9.405, 20.828], [6.687, 2.36, 20.688], [8.363, 5.701, 24.667], [3.068, 3.916, 19.066], [1.344, 3.919, 20.962], [1.528, 6.588, 20.444], [7.351, 8.448, 18.882], [10.115, 8.104, 22.654], [6.615, 8.103, 22.65], [6.837, 7.496, 20.588], [10.116, 6.852, 24.239], [4.865, 5.7, 24.656], [8.907, 8.173, 16.184], [10.116, 2.855, 22.653], [8.345, 3.876, 21.002], [3.116, 6.846, 24.229], [3.115, 8.099, 22.645], [10.117, 1.598, 24.234], [6.617, 0.13, 22.843], [6.616, 1.596, 24.238], [3.03, 2.584, 20.568], [8.358, 1.247, 20.98], [8.366, 0.448, 24.66], [1.365, 9.513, 23.132], [3.116, 1.596, 24.238], [10.236, 7.699, 20.485], [6.572, 6.521, 16.534], [8.365, 8.143, 24.606], [3.027, 7.942, 20.375], [4.864, 8.141, 24.603], [8.367, 2.89, 24.608], [4.865, 4.258, 23.135], [6.616, 5.378, 22.844], [8.366, 4.265, 23.138], [6.272, 0.518, 19.551], [0.181, 9.416, 14.574], [8.562, 6.526, 20.83], [1.368, 8.142, 24.605], [4.867, 9.512, 23.132], [6.679, 5.826, 19.353], [8.318, 10.288, 19.415], [1.367, 5.7, 24.662], [9.803, 1.114, 18.922], [6.61, 2.851, 22.657], [10.106, 9.135, 19.061], [1.33, 1.409, 20.395], [4.791, 1.512, 21.19], [3.55, 3.71, 17.005], [3.755, 6.945, 15.352], [4.751, 7.802, 13.936], [3.071, 1.487, 14.112], [6.508, 4.698, 16.183], [6.926, 10.089, 13.827], [10.489, 7.652, 15.378], [1.467, 7.979, 16.448], [7.904, 2.089, 17.167], [5.402, 0.579, 14.262], [7.642, 4.8, 14.585], [1.497, 4.167, 16.972], [3.349, 8.125, 16.99], [6.44, 8.655, 14.812], [2.134, 4.934, 14.599], [8.475, 0.255, 14.509], [10.403, 0.626, 15.25], [10.182, 3.726, 19.041], [5.085, 8.588, 17.453], [3.289, 6.566, 18.378], [7.69, 0.163, 17.359], [3.482, 0.905, 19.212]]}, "structure_after_r2SCAN": {"cell_angstrom": [10.5, 10.5, 30.0], "elements": "O O Si O Si Si Si O O O O Si O O O O O O O Si O Si O Si O Si Si O O Si O Si O O O O O Si O O Si O Si Si O O Si O O O O Si Si O O O Si O Si O O O O O O O O Si O Si Si O Hf O O Hf O Hf O O Hf O Hf O O O O O Hf Hf O O Hf O O O O Hf O O Hf O O O O O O O Hf Hf O O O O Hf O Hf O Hf Hf O O Hf Hf Hf O O Hf O O Hf O Hf O O O O Hf O Hf O O O O O O Li O Li O Ta Ta Ta O Ta O O O Ta O O O Ta O O O O O", "tags": "011100011011011010010101011011011011110001000101111110110001100010011101221111111222212112211211212112111122122121222221122211212222211122112121111111111111111111111111", "positions_angstrom": [[1.367, 3.552, 9.364], [1.045, 5.297, 11.316], [6.895, 4.862, 9.857], [0.566, 1.15, 13.563], [2.68, 0.043, 7.569], [1.785, 3.06, 7.868], [7.221, 2.867, 6.253], [0.331, 6.673, 13.542], [6.772, 9.268, 11.963], [1.906, 1.447, 7.801], [7.048, 1.139, 11.182], [3.605, 5.187, 14.529], [5.672, 4.278, 8.956], [1.161, 8.861, 12.079], [4.23, 5.541, 13.017], [3.459, 10.0, 8.915], [7.252, 2.269, 18.767], [0.466, 3.497, 6.943], [2.461, 7.602, 8.895], [0.76, 4.323, 15.448], [6.526, 1.433, 5.852], [10.361, 6.066, 12.133], [8.234, 2.994, 7.605], [7.605, 10.157, 10.862], [9.153, 5.465, 6.875], [4.823, 4.683, 11.743], [4.616, -0.279, 19.895], [6.089, 9.77, 7.086], [9.162, 9.91, 11.276], [3.733, -0.132, 14.59], [8.081, 5.749, 9.194], [10.376, 8.841, 11.094], [4.593, 4.084, 15.108], [5.876, 3.805, 6.466], [3.453, 9.184, 13.442], [9.828, 7.315, 11.194], [5.977, 5.603, 11.014], [1.929, 4.02, 10.858], [10.291, 7.312, 8.188], [7.688, 7.738, 7.663], [4.943, 3.433, 7.776], [9.368, 1.739, 16.095], [8.811, 6.591, 7.996], [9.366, 3.856, 6.723], [3.839, 0.305, 6.421], [3.656, 8.53, 11.046], [5.399, 0.698, 6.818], [1.833, 2.885, 12.032], [8.2, 2.662, 12.878], [5.61, 3.271, 12.088], [3.518, 4.399, 10.796], [8.811, 3.982, 13.635], [7.104, 2.674, 11.693], [5.242, 8.067, 8.876], [7.65, 3.589, 10.486], [10.205, 3.611, 14.401], [3.756, 8.474, 9.447], [8.5, 3.417, 5.333], [6.584, 8.789, 8.253], [3.397, 9.599, 15.925], [9.145, 5.051, 12.436], [1.533, 9.385, 7.272], [3.312, 3.668, 7.566], [7.314, 9.8, 9.302], [2.551, 0.464, 11.739], [0.505, 9.265, 9.665], [5.182, 1.82, 8.008], [2.68, 9.377, 12.03], [5.162, 3.792, 17.521], [1.983, 1.513, 12.862], [1.046, 8.33, 8.451], [6.521, 2.152, 15.846], [8.224, 8.836, 22.992], [4.726, -0.228, 24.52], [10.391, 5.575, 15.94], [0.976, 9.973, 18.647], [1.229, 8.498, 20.873], [4.573, 4.692, 19.159], [8.224, 8.462, 20.909], [2.471, 8.51, 18.576], [9.922, 1.823, 20.424], [9.971, 4.704, 22.711], [1.219, 3.585, 22.996], [2.974, -0.552, 22.708], [2.972, 4.696, 22.702], [0.813, 0.037, 16.666], [9.974, -0.546, 22.7], [7.954, 3.893, 17.136], [1.058, 4.367, 18.869], [6.473, 6.172, 24.093], [1.221, -0.23, 24.521], [4.642, 6.262, 20.538], [6.895, 7.949, 16.76], [1.219, 2.213, 24.47], [4.813, 3.319, 20.723], [9.935, 5.67, 18.77], [4.718, 2.214, 24.474], [8.348, 4.407, 19.13], [2.971, 2.17, 22.514], [4.483, 8.795, 20.655], [6.529, 1.734, 20.549], [8.22, 5.024, 24.527], [2.911, 3.387, 18.929], [1.189, 3.271, 20.821], [1.413, 5.964, 20.232], [7.24, 7.864, 18.73], [9.972, 7.427, 22.514], [6.472, 7.425, 22.51], [6.687, 6.905, 20.441], [9.973, 6.174, 24.099], [4.723, 5.023, 24.516], [8.783, 7.77, 16.075], [9.974, 2.178, 22.513], [8.203, 3.24, 20.872], [2.974, 6.169, 24.089], [2.973, 7.422, 22.505], [9.974, 0.921, 24.094], [6.474, -0.547, 22.703], [6.474, 0.919, 24.098], [2.927, 1.99, 20.406], [8.224, 0.636, 20.822], [8.224, -0.229, 24.52], [1.223, 8.836, 22.992], [2.973, 0.919, 24.098], [10.096, 7.11, 20.336], [6.37, 6.088, 16.419], [8.222, 7.466, 24.466], [2.889, 7.343, 20.266], [4.722, 7.464, 24.464], [8.225, 2.212, 24.468], [4.722, 3.581, 22.995], [6.474, 4.7, 22.704], [8.223, 3.588, 22.998], [6.154, -0.086, 19.418], [-0.046, 9.134, 14.466], [8.404, 5.922, 20.705], [1.225, 7.464, 24.465], [4.724, 8.835, 22.992], [6.52, 5.254, 19.22], [8.197, 9.704, 19.273], [1.225, 5.023, 24.522], [9.649, 0.554, 18.764], [6.468, 2.174, 22.517], [10.003, 8.575, 18.911], [1.21, 0.795, 20.212], [4.649, 0.862, 21.076], [3.415, 3.221, 16.826], [3.683, 6.63, 15.297], [4.635, 7.51, 13.84], [2.969, 1.263, 14.164], [6.397, 4.258, 16.059], [6.789, 9.82, 13.796], [10.424, 7.375, 15.316], [1.4, 7.759, 16.353], [7.763, 1.606, 17.036], [5.292, 0.31, 14.295], [7.574, 4.523, 14.499], [1.381, 3.718, 16.82], [3.291, 7.754, 16.941], [6.333, 8.311, 14.682], [2.082, 4.641, 14.499], [8.337, 0.024, 14.44], [10.294, 0.364, 15.113], [10.006, 3.128, 18.903], [5.0, 8.304, 17.38], [3.308, 6.157, 18.203], [7.566, -0.317, 17.208], [3.408, 0.393, 19.032]]}, "run_times": ["melt and quench of 2 cells with the learned potential PET-MAD, 64 runs (168 atoms): 2,199 to 11,601 s each on 4 vCPUs (AMD EPYC, Intel Xeon).", "r²SCAN relaxation, 127 runs (168 atoms): 124 to 690 s each on 16 vCPUs (AMD EPYC, Intel Xeon).", "HSE06 single point, 4 runs (168 atoms): 436 to 1,161 s each on 16 vCPUs (AMD EPYC, Intel Xeon)."]}